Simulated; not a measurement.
{"formula": "NaHgPO4", "space_group": "Cmcm", "property": "refractive index and optical absorption", "method": {"name": "r²SCAN by independent particles, moved to HSE06's gap, without excitons, local fields, phonons or spin–orbit coupling", "program": "dft", "known_error": "In our tests on 54 crystals with direct gaps over 1.2 eV, it missed the refractive index measured below the gap by 3% on average, while Abbe numbers were about a quarter too high, and absorption near the edge was often only half the measured."}, "notes": ["Local fields, which are strong in a molecule or a molecular ion, would lower the index most along its bonds, and can halve the birefringence. If p, d or f levels of Hg form a band edge, spin–orbit coupling mixes them, which can brighten a weak or forbidden transition, though not one that parity forbids, and can shrink the spread between polarisations.", "The onsets share the error of HSE06's gap. In our tests on 150 semiconductors to which it gave 1 to 4 eV, HSE06 missed the measured gap by 0.3 eV on average, and was up to about 1 eV too narrow in ionic ones.", "The remaining notes are on the crystal's structure and ground state.", "The gap in r²SCAN is typically 20 to 30% too narrow, by our tests."], "values": {"refractive_index_at_long_wavelengths": 1.8, "electronic_permittivity": 3.22, "refractive_index_at_589_nm": 1.83, "refractive_index_at_589_nm_by_polarisation": {"along a": 1.73, "along b": 1.81, "along c": 1.94}, "birefringence_at_long_wavelengths": 0.18, "birefringence_at_589_nm": 0.202, "abbe_number": 35, "onset_of_direct_absorption_at_1_per_μm_eV": 4.62, "onset_above_band_gap_eV": 1.3, "onset_of_direct_absorption_at_10_per_μm_eV": 5.12, "direct_absorption_at_589_nm_per_μm": 0, "efficiency_of_an_ideal_solar_cell_0.5_μm_thick_by_direct_absorption_percent": 0.0}, "structure": {"cell": {"a": 5.858, "b": 9.394, "c": 6.464}, "sites": [["Na", "4a", 0, 0, 0], ["Hg", "4c", 0, 0.3059, 0.25], ["P", "4c", 0, 0.6391, 0.25], ["O", "8f", 0, 0.254, 0.5645], ["O", "8g", 0.2151, 0.5468, 0.25]], "relaxed_in": "r²SCAN", "starting_structure": "a calculated one from the Materials Project"}, "ground_state": {"method": "r²SCAN", "program": "dft", "energy_above_hull_meV_per_atom": 0, "magnetic_order": "none"}, "notes_on_the_results": {"notes": ["Every transition is moved up by 1.24 eV, which makes the least direct gap 3.63 eV, as in HSE06. The band gap in HSE06 is 3.32 eV, and without phonons nothing is absorbed between the two.", "The transition across r²SCAN's least direct gap, at Γ, is forbidden or nearly so: its Kane energy 2|p|²/m is under 0.01 eV. The first transition at that point whose mean Kane energy is 1 eV or more lies 1.26 eV higher.", "Direct absorption that is under 1 per μm, but can still matter in a thick piece, begins at the least direct gap of 3.63 eV.", "Some polarisation reaches 1 per μm at 4.52 eV, and at 4.85 eV all of them do, a spread of 0.33 eV. By axis, it is first reached at 4.85 eV along a, 4.52 eV along b and 4.65 eV along c.", "Up to 11 eV, the mean ε₂, smoothed, has peaks of 3.5 at 6.2 eV, 1.7 at 8.0 eV and 2.1 at 8.8 eV."]}, "run_times": {"this_property": ["HSE06 single point with band energies (14 atoms, 48 k-points, bands at 4 k-points): 19 s on 16 vCPUs (AMD EPYC).", "r²SCAN single point with independent-particle optics, 2 runs (14 atoms, 90 k-points): 15 s (1 k-point for the optics, 20 empty bands) and 92 s (40 empty bands) on 4 vCPUs (AMD EPYC).", "Together these used 12 vCPU-minutes."]}}